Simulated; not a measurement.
{"formula": "NaCaNpBr6", "space_group": "P-31c", "property": "magnetic ground state among collinear orders", "method": {"name": "r²SCAN+U (U = 1 eV on Np)", "program": "dft", "known_error": "Our tests don't give its error for the magnetic order of a compound of Np or Pu, and it can choose the wrong order, or give one to a crystal that really has none."}, "notes": ["The moments are spins alone, and a site's is that within a sphere whose radius is about 0.4 of its atom's shortest bond.", "The values with spin–orbit coupling rest on a further run, with no atom moved and the spins started along c. All the others leave it out. A small change in an actinide's spin doesn't show that the coupling matters little.", "The moments on neptunium are the spins alone, without the orbital moment, which opposes the spin and is usually as large or larger. The real moments on neptunium, and their order, may be quite different, or they may vanish.", "With spin–orbit coupling a gap in r²SCAN+U is usually too narrow, so it needn't be nearer the real one than the gap without."], "caution": "Some of these results are doubtful; see the notes after them.", "values": {"magnetic_order": "ferromagnetic", "kind_of_order_is_decided_in_this_method": false, "net_moment_μB_per_formula_unit": 4.0, "magnetisation_T": 0.15, "site_moments_μB": {"Np": 3.77}, "with_spin_orbit": {"sizes_of_spin_moments_μB": {"Np": 3.65}, "net_spin_moment_μB_per_formula_unit": 3.88}, "without_it_on_the_same_k_points": {"sizes_of_spin_moments_μB": {"Np": 3.77}, "net_spin_moment_μB_per_formula_unit": 4.0}}, "structure": {"cell": {"a": 7.406, "c": 12.966}, "sites": [["Na", "2b", 0, 0, 0], ["Ca", "2c", "1/3", "2/3", 0.25], ["Np", "2d", "2/3", "1/3", 0.25], ["Br", "12i", -0.0023, 0.3438, 0.627]], "relaxed_in": "r²SCAN+U (U = 1 eV on Np)", "starting_structure": "a calculated one from the Alexandria database"}, "ground_state": {"method": "r²SCAN+U", "program": "dft", "energy_above_hull_meV_per_atom": 27}, "notes_on_the_results": {"notes": ["The magnetic order is undecided, since the lowest states are too close to rank with confidence. One of them has opposed spins and no net moment, and the values are for another. The spins lie 7.4 Å or more apart and hardly couple, so they would be paramagnetic at all but the lowest temperatures.", "This is the lowest state found from six collinear starts. With the full k-points, and relaxed only where that promised a gain, the best other state, in which the share of Np–Np pairs that are opposed is none at 7.41 Å and all at 7.77 Å, lies within 0.1 meV per Np of it.", "The electrons with a U may settle in several states, and this is the lowest that a search found in this cell."]}}